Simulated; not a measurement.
{"property": "adsorption energy", "adsorbate": "TiCl4", "adsorbate_name": "titanium tetrachloride", "adsorbate_formula": "Cl4Ti", "surface": "bare W(110)", "series": ["Adsorption of compounds of Ti on bare W(110), changing the ligands", "Adsorption of the compounds MCl4 on bare W(110), changing the central atom M", "Adsorption of TiCl4 on the close-packed faces of bare metals, changing the metal", "Adsorption of TiCl4 on the metals, nitrides and oxides that meet in selective deposition, changing the surface"], "definition": "The energy of the slab with one adsorbate, less those of the relaxed clean slab and the free adsorbate, so that a negative one means binding. It has no zero-point, thermal or spin–orbit term.", "method": "Plane-wave PAW DFT, with a dipole correction and Gaussian smearing of 0.2 eV, extrapolated to none. r²SCAN+rVV10 relaxed the slabs at a cutoff of 570 eV with a Γ-centred 3×3 mesh. rev-vdW-DF2 and vdW-DF2 each relaxed the lowest structure and its references again, with no search of its own (so a looser form may be lower in it) and with the slab scaled to its own lattice, at 510 eV (570 for vdW-DF2). The free adsorbate is in a box, at Γ with 0.01 eV of smearing. The DFT code's cutoffs are the middle of a smooth edge, and its single points have its search for lower electronic states. The slab's runs have no spin, and that with the adsorbate was tested for a magnetic state.", "slab": "The slab was cut from the bulk crystal, with 4 atomic layers. The lowest 2 are held at the bulk's places. Its cell has 64 W, and one adsorbate on one side, which is 0.88 per nm².", "search": "The learned potential PET-MAD with D3 and another learned potential proposed poses from 208 starts and 64 further moves. DFT took a few steps in 12 trials, and went on to relax 6. The search was for the whole molecule, and didn't look for its reactions, whose products may lie much lower. Starts were put in contact, so a barrier may lie between the gas and a structure here.", "known_errors": "Against 16 measured energies of NH₃ and small organic molecules on Cu, Ag, Au and Pt, r²SCAN+rVV10 failed our check. It missed them by 0.22 eV on average (31% of their mean), always binding too strongly, and changes between like cases by 0.22 eV (42%). The other methods' errors in the energies were 11% in rev-vdW-DF2, 34% in vdW-DF2 and 55% in RPBE (4 cases). None of those adsorbates had Cl or Ti. Against the RPA on its own structures, on Cu, Ru, Mo and TiN, r²SCAN+rVV10 bound molecules more strongly by 0.42 eV on average (44%, in 38 cases), and atoms and radicals by 0.45 eV (12%, in 17). rev-vdW-DF2 did so by 21% and 13%. In 70 random cases, two searches that were at least as thorough as this one differed by over 0.05 eV in five (by up to 1.2 eV, or about 50%), and in a sixth only one of them found a minimum with the molecule whole. So a lower structure is missed in a few per cent or more. In 25 cases, 1.3 to 2 times the area moved the energy by 0.02 eV on average (1%), and 0.19 at most. On ten metallic faces two more held layers moved CO's and O's energies by 0.06 eV on average (2%), and by 0.13 at most.", "adsorption_energy_eV": {"r²SCAN+rVV10": -3.78, "rev-vdW-DF2": -3.44, "vdW-DF2": -2.13}, "agreement": "The 3 functionals agree on the sign. They span 1.65 eV, or 44% of r²SCAN+rVV10's value.", "lower_product_from_another_start": {"about": "So in r²SCAN+rVV10 the whole adsorbate is at best metastable. The barrier to this wasn't calculated and may be high, and other products may lie lower.", "binding": "It is split into Cl2Ti (bonded to the surface's W) and 2 × Cl (bonded to the surface's W). Within the adsorbate 2 Ti–Cl bonds opened.", "energy_from_the_same_zero_eV": {"r²SCAN+rVV10": -4.01, "rev-vdW-DF2": -3.61, "vdW-DF2": -2.36}}, "log10_of_the_desorption_rate_per_s": {"about": "Only an estimate, which takes the binding energy for the barrier. Its prefactor of 1e16 per second is assumed, and could be off by two or three powers of ten. Each 0.1 eV of error in the energy is about another, and r²SCAN+rVV10 mostly binds too strongly, so the true rate is probably higher, and may lie outside the range. A reaction may come first.", "150 °C": {"r²SCAN+rVV10": -29, "range_over_the_functionals": [-29, -9]}, "300 °C": {"r²SCAN+rVV10": -17, "range_over_the_functionals": [-17, -3]}}, "in_r²SCAN+rVV10": {"geometry": {"about": "A bond here is a distance within 0.4 Å of the sum of two covalent radii, or 0.3 Å with H.", "binding": "Its Ti is bonded to 4 W of the surface; 4 of its Cl are each bonded to 1 W of the surface.", "bonds_to_the_surface": {"adsorbate Ti (which had bonds to 4 Cl) to surface W": {"ang": [2.7, 2.7, 3.02, 3.02], "bond_index_ICOBI": [0.58, 0.57, 0.3, 0.3]}, "adsorbate Cl (which had bonds to 1 Ti) to surface W": {"ang": [2.5, 2.5, 2.53, 2.53], "bond_index_ICOBI": [0.41, 0.41, 0.35, 0.35]}}, "height_of_its_lowest_Ti_over_the_outermost_W_ang": 2.18, "its_most_changed_bonds_free_and_adsorbed_ang": {"Ti–Cl": [[2.172, 2.409], [2.172, 2.409], [2.172, 2.403], [2.172, 2.403]]}, "largest_move_in_the_slab_but_for_H_ang": {"W": 0.12}, "shortest_distance_to_its_periodic_images_ang": 7.58}, "parts_of_the_energy_eV": {"straining_the_slab": 0.31, "straining_the_adsorbate": 3.23, "joining_the_two_in_those_shapes": -7.32}, "rVV10's_term_within_the_whole_eV": -0.78, "bader_charges_e": {"net_on_the_adsorbate's_atoms": -1.04, "at_its_closest_bonds_before_and_after": {"adsorbate Ti (which had bonds to 4 Cl)": [2.03, 1.51], "adsorbate Cl (which had bonds to 1 Ti)": [-0.51, -0.64], "surface W": [-0.06, 0.07]}}, "dipole_of_the_free_adsorbate_debye": 0.0, "work_function_clean_and_covered_eV": [4.99, 4.66], "d_band_centre_of_the_clean_site_from_the_fermi_level_eV": {"W": 0.0}, "vibrations": {"about": "Harmonic and unscaled. The slab is fixed but for atoms bonded to the adsorbate (unless 6.5 or more times as heavy as their partner), so some modes are partly the slab's. The zero-point change is with all of it fixed. The adsorbed list has only modes with over 12% of their kinetic energy on the adsorbate. Modes against the surface are rough, and those under 100 cm⁻¹ aren't listed.", "free_per_cm": [505, 502, 502, 384, 133, 133, 133, 113, 113], "adsorbed_per_cm": [332, 322, 292, 255, 248, 207, 204, 198, 174, 152, 143, 143, 138, 137, 133, 132, 124, 117, 111, 107], "change_of_zero_point_energy_on_adsorption_eV": 0.01}, "other_relaxed_structures": [{"binding": "Its Ti is bonded to 1 W of the surface; 2 of its Cl are each bonded to 1 W of the surface; 2 of its Cl are each bonded to 2 W of the surface.", "closest_bonds": ["adsorbate Ti (which had bonds to 4 Cl) to surface W, 2.37 Å", "adsorbate Cl (which had bonds to 1 Ti) to surface W, 2.54 Å"], "energy_from_the_same_zero_eV": -3.67}, {"binding": "Its Ti is bonded to 2 W of the surface; 2 of its Cl are each bonded to 3 W of the surface; 2 of its Cl are each bonded to 1 W of the surface.", "closest_bonds": ["adsorbate Ti (which had bonds to 4 Cl) to surface W, 2.59 Å", "adsorbate Ti (which had bonds to 4 Cl) to surface W, 2.59 Å"], "energy_from_the_same_zero_eV": -3.65}, {"binding": "Its Ti is bonded to 2 W of the surface; 2 of its Cl are each bonded to 1 W of the surface; 2 of its Cl are each bonded to 2 W of the surface.", "closest_bonds": ["adsorbate Ti (which had bonds to 4 Cl) to surface W, 2.60 Å", "adsorbate Ti (which had bonds to 4 Cl) to surface W, 2.60 Å"], "energy_from_the_same_zero_eV": -3.62}], "structure": {"about": "In Å, from the slab's nearest atom, with z along the outward normal.", "cell_ang": [[10.951, 0.0, 0.0], [-3.65, 10.325, 0.0], [0.0, 0.0, 28.0]], "adsorbate": ["Ti -1.80 1.27 2.07", "Cl -3.17 -0.69 2.33", "Cl 0.14 -0.10 2.49", "Cl -0.42 3.23 2.33", "Cl -3.74 2.64 2.49"], "nearest_atoms_of_the_slab": ["W 0.00 0.00 0.00", "W -3.60 2.54 0.00", "W -2.74 -0.07 -0.08", "W -0.85 2.61 -0.08", "W -1.78 -2.65 -0.13", "W -1.81 5.19 -0.13", "W 0.96 5.17 -0.16", "W -4.55 -2.63 -0.16", "W 1.90 2.56 -0.13", "W -5.50 -0.02 -0.13", "W 2.76 -0.02 -0.12", "W -6.36 2.56 -0.12", "W 0.94 -2.60 -0.12", "W -4.54 5.14 -0.12"]}}, "as_the_other_functionals_relaxed_it": {"rev-vdW-DF2": {"lattice_longer_by_percent": 0.3, "bond_from_its_Ti_to_W_ang": 2.71}, "vdW-DF2": {"lattice_longer_by_percent": 2.7, "bond_from_its_Ti_to_W_ang": 2.79}}, "orbital_levels_from_the_vacuum_eV": {"about": "An empty level within 1.2 eV of the vacuum is left out.", "r²SCAN+rVV10": {"free_adsorbate": {"highest_filled": -8.6, "lowest_empty": -4.53}}}, "runs_below": "They are those on the slab with its adsorbate, and any that ran out of memory. The references' had like inputs, and are left out with their warnings. The first steps were stopped after six on purpose, which the DFT code can call a failure.", "run_times": ["relaxations with a learned potential, and not DFT, 2 runs (69 atoms): 1 to 22 s each on one shared H100.", "anneals by molecular dynamics, and relaxations with a learned potential, and not DFT (69 atoms): 35 s on one shared H100.", "search for poses with the learned potential PET-MAD-S 1.6.0 and D3 (69 atoms): 812 s on 16 vCPUs (AMD EPYC).", "r²SCAN+rVV10 first steps from several poses in the DFT code, 4 runs (69 atoms): 461 to 1,155 s each on 8 vCPUs (AMD EPYC).", "r²SCAN+rVV10 relaxation, 2 runs (69 atoms): 190 to 205 s each on 8 vCPUs (AMD EPYC).", "r²SCAN+rVV10 forces at displaced structures, for vibrations, in the DFT code (69 atoms): 4,894 s on 8 vCPUs (AMD EPYC).", "r²SCAN+rVV10 single point (69 atoms): 689 s on 16 vCPUs (AMD EPYC).", "r²SCAN+rVV10 single point, 4 runs (69 atoms): 289 to 376 s each on 8 vCPUs (AMD EPYC).", "run in the DFT code that needed more memory: 329 s on 8 vCPUs (AMD EPYC).", "rev-vdW-DF2 relaxation, 2 runs (69 atoms): 141 to 154 s each on 8 vCPUs (AMD EPYC).", "rev-vdW-DF2 single point, 2 runs (69 atoms): 72 s each on 8 vCPUs (AMD EPYC).", "vdW-DF2 relaxation, 2 runs (69 atoms): 306 to 503 s each on 8 vCPUs (AMD EPYC).", "vdW-DF2 single point, 2 runs (69 atoms): 47 to 58 s each on 16 vCPUs (AMD EPYC)."]}